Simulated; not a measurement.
{"formula": "Zr3Rh2Sn3", "space_group": "P-62m", "property": "Mössbauer parameters", "of": {"nucleus": "119Sn"}, "method": {"name": "r²SCAN", "program": "dft", "known_error": "In our tests its isomer shifts missed 27 measured ones by 0.12 mm/s on average, and its splittings were typically a quarter off, and too large for tin(II)."}, "notes": ["The parameters are for atoms at rest. Velocities are for the γ ray of 23.87 keV. The splitting has the sign of eQVzz, for the excited level's tabulated quadrupole moment Q of −132 mb (Stone, IAEA, INDC(NDS)-0833, 2021).", "The isomer shift is against CaSnO₃ or SnO₂, from the density at the nucleus by a straight line that is fitted to the measured shifts of 27 sites. How well it ranks similar crystals hasn't been tested.", "Spin–orbit coupling is left out, which can move the gradients at and beside Sn. In our tests it moved some heavy elements' by next to nothing, and Bi's in Bi₂Se₃ by over half."], "structure": {"cell": {"a": 7.468, "c": 3.341}, "sites": [["Zr", "3f", 0.3961, 0, 0], ["Rh", "2d", "1/3", "2/3", 0.5], ["Sn", "3g", 0.747, 0, 0.5]], "relaxed_in": "r²SCAN", "starting_structure": "a calculated one from the Alexandria database"}, "values": {"sites": {"Sn": {"isomer_shift_mm_per_s": 1.81, "quadrupole_splitting_mm_per_s": 0.89, "Vzz_1e21_V_per_m2": -10.5, "asymmetry": 0.34, "Vzz_axis": "at right angles to c"}}}, "ground_state": {"method": "r²SCAN", "program": "dft", "energy_above_hull_meV_per_atom": 89, "magnetic_order": "none"}, "notes_on_the_results": {"notes": ["By Löwdin's projections, Sn's valence shell holds 1.38 s and 2.90 p electrons, of which the p orbital along the axis of Vzz holds 1.05 electrons, and the two across it 0.92 each on average. These counts move charge from anions to cations, so they compare only between sites with like neighbours, and to about 0.03 electron. In our tests an imbalance of under 0.2 electron followed the gradient poorly. In a few test crystals an s electron was worth about +3.6 mm/s of shift, and a p electron −0.4."]}, "run_times": {"this_property": ["r²SCAN single point with electric field gradients (8 atoms, 2,904 k-points): 18 s on 16 vCPUs (AMD EPYC).", "r²SCAN single point with electric field gradients (8 atoms, 1,539 k-points): 43 s on 4 vCPUs (Intel Xeon).", "r²SCAN single point (8 atoms, 735 k-points): 36 s on 4 vCPUs (Intel Xeon).", "Together these used 10 vCPU-minutes."]}}